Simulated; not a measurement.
{"formula": "Ge3AsP2", "space_group": "C2/m", "property": "lattice thermal conductivity", "of": {"temperature_K": 300}, "method": {"name": "the phonons' Boltzmann equation with three-phonon, four-phonon and isotope scattering, and wave-like tunnelling between branches, on forces from r²SCAN+rVV10", "program": "The DFT code, phono3py 4.13 and FourPhonon 1.3, with our own scripts for the force constants", "known_error": "In our test of r²SCAN+rVV10 near 300 K on 14 crystals of layers or chains, and none of molecules, it was typically a factor of 1.4 from the measured value, and mostly too high."}, "notes": ["As and P are ordered here on sites with like surroundings, over which a real sample may mix them at random. The conductivity is the ordered model's. Scattering by disorder is left out, so the disordered alloy's may be several times lower, above all where it mixes unlike masses.", "The conductivity is a mean over directions, for the perfect lattice as it is at 0 K, whether or not that survives to this temperature.", "The force constants were fitted to the forces in 118 randomly displaced supercells, with Born charges found by perturbation theory with r²SCAN.", "Across weak bonds the value is the least sure: in three layered crystals, other random supercells moved it by 11 to 24%, and the ratio of the best direction to the worst by up to 37%.", "The strongest bonds set the cubic forces' share, which says little of a loosely held atom.", "The carriers' medians are weighted by the heat that each mode carries, and that of the free path needn't be the product of the other two. These medians follow whichever modes still carry the heat, so more scattering can raise them.", "The carriers' speed along a direction is only its part that way, and the figures that name no direction are of the mean.", "Branches are counted from the lowest at each wavevector.", "The phonons' mesh has 714 wavevectors, and a listed mode's share of the heat is that of all its equivalent wavevectors together. The modes nearest Γ also stand for the longer waves that the mesh misses, so their shares, and those of the lowest frequencies, depend on the mesh.", "The grains' walls are taken to scatter every phonon. The values by axis within one grain include tunnelling.", "An element's sites are numbered in the order in which the structure lists them.", "Wavevectors q are in the reciprocal axes of the conventional cell."], "caution": "The crystal's structure or ground state is in some doubt; see the notes after the results.", "values": {"conductivity_W_per_m_K": 20, "conductivity_by_axis_W_per_m_K": {"a": 6.9, "b": 39, "c": 9.7}, "principal_conductivities_W_per_m_K": [2.4, 18, 39], "isotopically_pure_conductivity_W_per_m_K": 22, "conductivity_in_100_nm_grains_W_per_m_K": 8.7, "conductivity_by_axis_within_one_100_nm_grain_W_per_m_K": {"a": 2.7, "b": 18, "c": 3.9}, "frequency_below_which_heat_is_carried_in_100_nm_grains_cm-1": {"50%": 79, "90%": 144}, "percent_of_heat_by_the_lowest_three_branches_in_100_nm_grains": 42, "lattice_thermal_diffusivity_mm2_per_s": 12, "isochoric_heat_capacity_MJ_per_m3_K": 1.67, "heat_carriers": {"median_free_path_nm": 110, "median_speed_km_per_s": 2.3, "median_lifetime_ps": 43, "percent_of_heat_capacity_that_carries_half_the_heat": 2.0}, "heat_carriers_along_the_best_direction": {"median_speed_km_per_s": 2.1, "median_lifetime_ps": 38, "percent_of_heat_capacity_that_carries_half_the_heat": 2.2}, "heat_carriers_along_the_worst_direction": {"median_speed_km_per_s": 0.78, "median_lifetime_ps": 64, "percent_of_heat_capacity_that_carries_half_the_heat": 0.48}, "frequency_below_which_heat_is_carried_cm-1": {"50%": 54, "90%": 127}, "percent_of_heat_by_frequency_cm-1": {"0 to 20": 6, "20 to 40": 30, "40 to 60": 19, "60 to 80": 15, "80 to 100": 10, "100 to 120": 8, "120 to 140": 7, "140 to 160": 3, "over 160": 3}, "percent_of_heat_by_branch": {"1": 14, "2": 21, "3": 26, "4": 7, "5": 4, "6": 4, "7 to 36": 24}, "modes_that_carry_the_most_heat": [{"branch": 3, "at": "q = (0, 1/17, 1/7)", "equivalent_wavevectors": 4, "frequency_cm-1": 36, "speed_km_per_s": 5.1, "lifetime_ps": 190, "percent_of_heat": 3.5}, {"branch": 3, "at": "q = (0, 1/17, 0)", "equivalent_wavevectors": 2, "frequency_cm-1": 30, "speed_km_per_s": 5.5, "lifetime_ps": 290, "percent_of_heat": 3.4}, {"branch": 3, "at": "q = (0, 0, 1/7)", "equivalent_wavevectors": 2, "frequency_cm-1": 25, "speed_km_per_s": 4.8, "lifetime_ps": 270, "percent_of_heat": 2.3}, {"branch": 2, "at": "q = (0, 0, 1/7)", "equivalent_wavevectors": 2, "frequency_cm-1": 12, "speed_km_per_s": 2.9, "lifetime_ps": 750, "percent_of_heat": 2.3}, {"branch": 3, "at": "q = (1/3, 0, 0)", "equivalent_wavevectors": 2, "frequency_cm-1": 29, "speed_km_per_s": 4.5, "lifetime_ps": 200, "percent_of_heat": 2.2}, {"branch": 3, "at": "q = (1/3, 1/17, −1/7)", "equivalent_wavevectors": 4, "frequency_cm-1": 36, "speed_km_per_s": 4.9, "lifetime_ps": 91, "percent_of_heat": 1.7}, {"branch": 3, "at": "q = (1/3, 1/17, 0)", "equivalent_wavevectors": 4, "frequency_cm-1": 43, "speed_km_per_s": 4.8, "lifetime_ps": 76, "percent_of_heat": 1.5}, {"branch": 2, "at": "q = (1/3, 1/17, 0)", "equivalent_wavevectors": 4, "frequency_cm-1": 25, "speed_km_per_s": 3.0, "lifetime_ps": 180, "percent_of_heat": 1.4}], "heat_capacity_weighted_anharmonic_linewidth_percent_of_frequency": 0.34, "cubic_forces_at_classical_thermal_displacements_percent_of_harmonic": 15, "four_phonon_percent_of_heat_carrying_phonons_scattering": 6, "tunnelling_percent_of_conductivity": 0}, "structure": {"cell": {"a": 15.792, "b": 3.677, "c": 9.457, "beta": 103.54}, "sites": [["Ge", "4i", 0.0686, 0, 0.0932], ["Ge", "4i", 0.2584, 0, 0.7122], ["Ge", "4i", 0.3699, 0, 0.5701], ["As", "4i", 0.032, 0, 0.3353], ["P", "4i", 0.3371, 0, 0.3158], ["P", "4i", 0.346, 0, 0.9484]], "relaxed_in": "r²SCAN+rVV10", "starting_structure": "a calculated one, made by putting other elements into a structure from the Materials Project or the Crystallography Open Database and relaxing it with the learned potential PET-OMat"}, "ground_state": {"method": "r²SCAN+rVV10", "program": "dft", "energy_above_hull_meV_per_atom": 1, "magnetic_order": "none"}, "notes_on_the_results": {"notes": ["The direction of the lowest principal value lies 33° from a.", "The conductivity would be 8% higher without four-phonon scattering, and 10% lower in the relaxation-time approximation.", "Our own correction for the longest sound waves, which phono3py's mesh samples poorly, gives 9% of the conductivity.", "By the fitted force constants, the lowest optical mode at Γ is 64 cm⁻¹, moving the atoms mostly along a, with 63% of its kinetic energy on Ge (27% on Ge3 and 27% on Ge2), 26% on As and 11% on P; and the lowest mode of the waves that double the cell, at the zone-boundary point q = (1, 0, 0), is 23 cm⁻¹, with 53% of its kinetic energy on Ge (39% on Ge1), 28% on As and 19% on P (15% on P2). Under 40 cm⁻¹ the fit can be off by tens of cm⁻¹, and can hide a weak instability. A mode can be low because its atoms are heavy, so these shares needn't show which atom is held most loosely.", "A separate calculation of its harmonic spectrum, by frozen waves, found no imaginary mode at its own wavevectors.", "The remaining notes are on the crystal's structure and ground state.", "At its size, the gap in r²SCAN+rVV10 is typically 20 to 40% too narrow, by our tests, and can be under half the real one."]}, "run_times": {"this_property": ["Drawing of randomly displaced supercells: 1 s on 4 vCPUs (Intel Xeon).", "r²SCAN+rVV10 single point, 122 runs: from 7 s (36 atoms, 2×2×2 k-mesh) to 31 s (60 atoms, 18 k-points) on 16 vCPUs (AMD EPYC), summing to 28 min.", "r²SCAN DFPT permittivity and Born charges with their ground state (12 atoms, 108 k-points, 525-point k-mesh for the density and further k-points of its own for the field's response): 3.0 min on 16 vCPUs (AMD EPYC).", "phono3py and FourPhonon, phonon Boltzmann transport with three-phonon scattering and randomly sampled four-phonon processes, after a fit of force constants to given forces (12 atoms, 714 three-phonon q-points): 8.1 min on 16 vCPUs (AMD EPYC).", "Together these used 10 vCPU-hours."]}}